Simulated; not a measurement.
{"formula": "Y8CuGa2", "space_group": "C2/m", "property": "electric field gradients and quadrupole couplings", "method": {"name": "r²SCAN", "program": "dft", "known_error": "In our tests on 74 crystals, none a known magnet or with a U, 83 quadrupole couplings lay typically 10% from the measured ones, but small ones can be far off, and in four salts with nearly degenerate d orbitals Fe's Mössbauer splittings were mostly 1.6 to 3 times too large."}, "notes": ["The gradients are for atoms at rest. Vzz is the tensor's principal value of largest size. A coupling is the size of eQVzz/h, for the isotope's tabulated quadrupole moment Q (Stone, IAEA, INDC(NDS)-0833, 2021). A site's number counts its element's sites in the structure's order.", "The gradients are those of the magnetic state, whose order, uneven filling of the orbitals or slight distortion can give a site a gradient or an asymmetry that the structure's symmetry forbids. Where it makes a site's atoms differ, the largest is given. An NQR line leaves out the hyperfine field of that order, which would split it."], "caution": "Some of these results are doubtful; see the notes after them.", "values": {"sites": {"Y1": {"Vzz_1e21_V_per_m2": 3.09, "asymmetry": 0.68}, "Y2": {"Vzz_1e21_V_per_m2": -4.92, "asymmetry": 0.24}, "Y3": {"Vzz_1e21_V_per_m2": -3.34, "asymmetry": 0.43}, "Y4": {"Vzz_1e21_V_per_m2": 2.0, "asymmetry": 0.09}, "Cu": {"Vzz_1e21_V_per_m2": 0.69, "asymmetry": 0.57, "Vzz_axis": "along b", "isotope": "63Cu", "quadrupole_coupling_size_MHz": 3.68, "highest_NQR_line_MHz": 1.94}, "Ga": {"Vzz_1e21_V_per_m2": 3.0, "asymmetry": 0.51, "isotope": "69Ga", "quadrupole_coupling_size_MHz": 12.4, "highest_NQR_line_MHz": 6.46}}}, "structure": {"cell": {"a": 18.535, "b": 4.935, "c": 6.689, "beta": 103.63}, "sites": [["Y", "4i", 0.091, 0, 0.4584], ["Y", "4i", 0.1574, 0, 0.9774], ["Y", "4i", 0.2914, 0, 0.6802], ["Y", "4i", 0.4743, 0, 0.215], ["Cu", "2a", 0, 0, 0], ["Ga", "4i", 0.3142, 0, 0.2541]], "relaxed_in": "r²SCAN", "starting_structure": "a calculated one from the Alexandria database"}, "ground_state": {"method": "r²SCAN", "program": "dft", "energy_above_hull_meV_per_atom": 74, "magnetic_order": "antiferromagnetic"}, "notes_on_the_results": {"notes": ["By Löwdin's projections, Cu's d orbitals hold 9.70 electrons, and dxy + dx²−y² − (dxz + dyz)/2 − dz² is +0.02, with z along the axis of Vzz. These counts move charge from anions to cations, so they compare only between sites with like neighbours, and to about 0.03 electron. A positive imbalance makes Vzz more positive, but uneven p orbitals, which aren't counted, often outweigh it.", "At Y1, Y2, Y3, Y4 and Ga, a coarser mesh of k-points may change the gradient by up to a quarter, or by 0.04 × 10²¹ V/m² where it is small.", "The remaining notes are on the crystal's structure and ground state.", "Each spin is spread over several atoms or lies between them. The spin density's absolute value adds up to 2.56 μB per formula unit, and the moments within atomic spheres, without their signs, to 0.96. The state that counts as parallel spins has a net moment of 1.47 μB per formula unit. DFT often gives a metal weak moments that the real one lacks, so this one's may not be real."]}, "run_times": {"this_property": ["r²SCAN single point with electric field gradients, 2 runs (22 atoms, spin-polarised): 3.5 min (168 k-points) and 5.9 min (336 k-points) on 16 vCPUs (Intel Xeon).", "r²SCAN single point (22 atoms, 160 k-points, spin-polarised): 3.8 min on 16 vCPUs (Intel Xeon).", "Together these used 3.5 vCPU-hours."]}}